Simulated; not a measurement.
{"formula": "Sc4Pd5Al", "space_group": "P4/mmm", "property": "orbital make-up of the electronic states", "method": {"name": "r²SCAN, with Löwdin's projections of the states", "program": "our DFT code", "known_error": "In our tests on 61 crystals, our DFT code and VASP agreed within 0.05 eV on a centre and 1 point on a share nine times in ten, but another choice of orbitals often changes a share by 10 to 60% of itself, and typically moves a centre by 0.1 eV, or by 0.3 for an early metal's d and 0.7 for a metal's p."}, "notes": ["Our DFT code projects the states on free atoms' orbitals, made orthogonal by Löwdin's method, and our own script averages over energy, so counts and shares are approximate.", "A shell's centre is the mean energy of the middle 80% of its filled states, over all its element's atoms, and its marks are the means around their 10% and 90% points. Its count includes its share of the bonds, so a formally empty shell has one too.", "Energies are from the Fermi level, and states are counted down to −12 eV, or −17 for Sc 3d and Al 3p. A shell may have gaps between its marks, so its centre is a mean and needn't be a level. Weight in a distant band can pull a mark far out, and the centre too.", "Densities of states are of both spins, and are converged to about 5%, except beside narrow peaks and in dips. Those at the Fermi level are averaged over about 0.1 eV, so beside a steep edge they take in its tail.", "The rest of the states lies in shells that aren't named, such as most elements' outer s, or in no orbital, as between the atoms. Most metals' empty p shells aren't projected on, so their neighbours' counts and shares take in part of that weight.", "The d shell of Sc is wide enough to take in part of the neighbours' states, so its weight in the filled states and at the Fermi level can be too high."], "values": {"filled_shells": {"Sc 3d": {"electrons_per_atom": 1.7, "centre_eV": -2.5, "lower_mark_eV": -4.7, "upper_mark_eV": -0.3}, "Pd 4d": {"electrons_per_atom": 9.3, "centre_eV": -3.76, "lower_mark_eV": -4.8, "upper_mark_eV": -2.5}, "Al 3p": {"electrons_per_atom": 2.2, "centre_eV": -3.77, "lower_mark_eV": -6.8, "upper_mark_eV": -0.7}}, "states_at_the_fermi_level_per_eV_per_atom": 0.55, "mean_states_per_eV_per_atom_in_ranges_from_the_fermi_level": {"−1.5 to 0 eV": 0.46, "−0.3 to 0 eV": 0.5, "0 to 0.3 eV": 0.63, "0 to 1.5 eV": 0.94}, "shares_at_the_fermi_level_percent": {"Sc 3d": 47, "Pd 4d": 18, "Al 3p": 7, "the rest": 27}, "states_at_the_fermi_level_per_eV_per_atom_of_its_element": {"Sc 3d": 0.65, "Pd 4d": 0.19, "Al 3p": 0.41}}, "structure": {"cell": {"a": 3.248, "c": 16.252}, "sites": [["Sc", "2g", 0, 0, 0.1033], ["Sc", "2g", 0, 0, 0.3091], ["Pd", "1c", 0.5, 0.5, 0], ["Pd", "2h", 0.5, 0.5, 0.2086], ["Pd", "2h", 0.5, 0.5, 0.4129], ["Al", "1b", 0, 0, 0.5]], "relaxed_in": "r²SCAN", "starting_structure": "a calculated one from the Alexandria database"}, "ground_state": {"method": "r²SCAN", "program": "our DFT code", "energy_above_hull_meV_per_atom": 37, "magnetic_order": "none"}, "notes_on_the_results": {"notes": ["Within 1.5 eV of the Fermi level the density of states, per eV and atom and averaged over about 0.1 eV, is highest (1.40) at +1.10 eV. Within 1.5 eV of the Fermi level it is lowest (0.32) at −1.30 eV."]}, "run_times": {"this_property": ["Our DFT code, r²SCAN single point with density of states (10 atoms, 363 k-points, 1,600-point k-mesh for the density of states): 18 s on 16 vCPUs (AMD EPYC)."]}}